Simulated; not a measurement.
{"formula": "YSc2Au", "space_group": "Immm", "property": "orbital make-up of the electronic states", "method": {"name": "r²SCAN, with Löwdin's projections of the states", "program": "our DFT code", "known_error": "In our tests on 61 crystals, our DFT code and VASP agreed within 0.05 eV on a centre and 1 point on a share nine times in ten, but another choice of orbitals often changes a share by 10 to 60% of itself, and typically moves a centre by 0.1 eV, or by 0.3 for an early metal's d and 0.7 for a metal's p."}, "notes": ["Our DFT code projects the states on free atoms' orbitals, made orthogonal by Löwdin's method, and our own script averages over energy, so counts and shares are approximate.", "A shell's centre is the mean energy of the middle 80% of its filled states, over all its element's atoms, and its marks are the means around their 10% and 90% points. Its count includes its share of the bonds, so a formally empty shell has one too.", "Energies are from the Fermi level, and states are counted down to −12 eV, or −17 for Y 4d and Sc 3d. A shell may have gaps between its marks, so its centre is a mean and needn't be a level. Weight in a distant band can pull a mark far out, and the centre too.", "Densities of states are of both spins, and are converged to about 5%, except beside narrow peaks and in dips. Those at the Fermi level are averaged over about 0.1 eV, so beside a steep edge they take in its tail.", "The rest of the states lies in shells that aren't named, such as most elements' outer s, or in no orbital, as between the atoms. Most metals' empty p shells aren't projected on, so their neighbours' counts and shares take in part of that weight.", "The d shells of Y and Sc are wide enough to take in part of the neighbours' states, so their weight in the filled states and at the Fermi level can be too high.", "These states are calculated without spin–orbit coupling, which would split Au 5d."], "structure": {"cell": {"a": 3.516, "b": 5.076, "c": 10.798}, "sites": [["Y", "2a", 0, 0, 0], ["Sc", "4j", 0.5, 0, 0.2903], ["Au", "2c", 0.5, 0.5, 0]], "relaxed_in": "r²SCAN", "starting_structure": "a calculated one from the Alexandria database"}, "values": {"filled_shells": {"Y 4d": {"electrons_per_atom": 2.2, "centre_eV": -1.7, "lower_mark_eV": -5.2, "upper_mark_eV": -0.2}, "Sc 3d": {"electrons_per_atom": 1.8, "centre_eV": -1.0, "lower_mark_eV": -3.9, "upper_mark_eV": -0.2}, "Au 5d": {"electrons_per_atom": 9.5, "centre_eV": -5.24, "lower_mark_eV": -5.6, "upper_mark_eV": -4.8}}, "states_at_the_fermi_level_per_eV_per_atom": 0.83, "mean_states_per_eV_per_atom_in_ranges_from_the_fermi_level": {"−1.5 to 0 eV": 0.89, "−0.3 to 0 eV": 1.06, "0 to 0.3 eV": 0.8, "0 to 1.5 eV": 1.24}, "shares_at_the_fermi_level_percent": {"Sc 3d": 56, "Y 4d": 24, "Au 5d": 2, "the rest": 18}, "states_at_the_fermi_level_per_eV_per_atom_of_its_element": {"Y 4d": 0.79, "Sc 3d": 0.92, "Au 5d": 0.081}}, "ground_state": {"method": "r²SCAN", "program": "our DFT code", "energy_above_hull_meV_per_atom": 106, "magnetic_order": "none"}, "notes_on_the_results": {"notes": ["Within 1.5 eV of the Fermi level the density of states, per eV and atom and averaged over about 0.1 eV, is highest (1.64) at +1.45 eV. Within 1.5 eV of the Fermi level it is lowest (0.37) at the lower end of that range."]}, "run_times": {"this_property": ["Our DFT code, r²SCAN single point with density of states (4 atoms, 11×11×11 k-mesh, 20×20×20 k-mesh for the density of states): 22 s on 16 vCPUs (AMD EPYC)."]}}